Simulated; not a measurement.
{"material": "amorphous Ta₅₉Si₃₁Sr₁₀ oxide", "family": "amorphous high-κ oxides", "design": {"base": "Ta", "second": "Sr", "second_percent": 10, "third": "Si", "third_percent": 31, "fourth": null, "fourth_percent": 0, "nitrogen": 0}, "nominal_atomic_percent": {"O": 68.7, "Si": 9.7, "Sr": 3.13, "Ta": 18.47}, "method": "One cell of this glass, which learned potentials quenched from the melt and DFT then relaxed. One cell's values scatter about the glass's. Springs kept the hot anions from pairing. So fast a quench leaves more disorder than a real glass has, and the composition may really crystallise or unmix. VASP then calculated the cells in r²SCAN+rVV10 at one k-point, without spin. A cell counts as relaxed if no force is over 0.15 eV/Å. A learned potential proposes how the ions follow a strain or a field, and directions in which it slides are pinned. That can leave one cell's modulus a fifth too high. The moduli are Voigt's averages, an upper bound. Neighbours are counted within 1.32 times the cation's usual distance to its three nearest anions, and their means are over the cations. The mean bond length averages each kind of bond's median. The formation energy is from the elements' crystals and molecules, whose runs had their own cutoff and k-meshes, with no correction. The electrons' responses are plain r²SCAN's. The spectrum is of independent electrons on a finer mesh, with the empty bands raised by HSE06's shift. Tauc's line is fitted where α is 30,000 to 200,000 per cm, and no gap is given where it ends well below the cells' lowest transitions. The index is at 633 nm, from ε∞ in a finite field, with that spectrum's dispersion.", "check_against_measurements": {"summary": "Against measurements on dense films and bulk glasses of oxides and oxynitrides, this method's mean error, and its root-mean-square error in a change, were: density 1% low and 5% (45 cases); Young's modulus 18% low and 21% (29 cases); index 1% high and 3% (34 cases); dielectric constant κ 3% low and 37% (76 cases); Tauc gap 13% low and 23% (31 cases, and 1 with no value). Over amorphous materials of all sorts, they were 1% high and 2% for 50 bond lengths, and 1% high and 13% for 53 coordination numbers. No formation energy or thermal conductivity was compared.", "properties": {"density": {"bar": "met", "least_change_taken_as_resolved": "12%"}, "Young's modulus": {"bar": "missed, with an error in a change of 21% (23% among films), against a bar of 11% and 64% for predicting no change", "least_change_taken_as_resolved": "26%"}, "refractive index": {"bar": "missed, with an error in a change of 4.1% among films, against a bar of 3.5% and 19% for predicting no change", "least_change_taken_as_resolved": "7%"}, "dielectric constant κ": {"bar": "missed, with an error in a change of 37% (45% among films), against a bar of 15% and 90% for predicting no change", "least_change_taken_as_resolved": "57%"}, "Tauc gap": {"bar": "missed, with an error in a change of 23%, against a bar of 9% and 39% for predicting no change", "least_change_taken_as_resolved": "26%"}, "mean bond length": {"bar": "missed, with an error in a change of 2.7% among films, against a bar of 2% and 22% for predicting no change", "least_change_taken_as_resolved": "4%"}, "mean coordination number": {"bar": "missed, with an error in a change of 13% (15% among films), against a bar of 10% and 69% for predicting no change", "least_change_taken_as_resolved": "17%"}}}, "atoms_in_the_cell": {"O": 66, "Si": 9, "Sr": 3, "Ta": 18}, "density_g_per_cm3": 5.185, "youngs_modulus_gpa": 64.506, "mean_coordination": 5.167, "mean_bond_length_angstrom": 1.949, "formation_energy_ev_per_atom": -3.037, "bulk_modulus_gpa": 43.396, "shear_modulus_gpa": 25.756, "failures": [], "structure_from_the_learned_potential": {"cubic_cell_side_angstrom": 11.631, "positions_angstrom": {"O": [[2.408, 6.576, 4.924], [7.278, 11.111, 5.786], [6.647, 6.156, 2.422], [2.688, 4.858, 11.507], [9.918, 5.228, 8.957], [3.738, 1.751, 3.717], [7.506, 8.491, 0.826], [2.487, 4.599, 7.186], [7.876, 11.0, 0.169], [9.886, 9.525, 1.55], [2.499, 11.322, 2.402], [5.181, 11.477, 1.442], [1.537, 9.548, 9.735], [8.641, 0.219, 8.129], [8.163, 8.767, 9.82], [0.508, 4.695, 1.603], [2.408, 8.713, 1.95], [4.271, 6.594, 6.881], [6.865, 5.721, 6.652], [8.869, 1.518, 4.847], [6.847, 2.829, 5.72], [5.908, 3.743, 3.359], [1.986, 6.292, 9.36], [9.066, 3.733, 6.6], [0.108, 5.417, 11.016], [9.227, 1.612, 10.843], [3.325, 2.79, 9.393], [6.966, 10.08, 2.772], [6.286, 1.396, 11.073], [9.21, 6.868, 7.095], [10.048, 7.369, 11.556], [5.089, 3.985, 8.035], [10.173, 10.393, 10.443], [8.626, 7.916, 3.516], [9.362, 10.474, 4.033], [8.525, 3.99, 4.007], [11.415, 1.048, 9.064], [5.87, 7.96, 4.408], [3.382, 9.96, 11.511], [10.843, 8.292, 5.17], [2.182, 8.29, 7.452], [11.055, 7.252, 2.489], [1.107, 2.828, 11.257], [7.355, 3.314, 0.953], [0.365, 6.083, 7.055], [1.964, 1.88, 7.582], [7.227, 5.126, 9.083], [0.589, 3.755, 8.912], [4.547, 5.784, 9.864], [0.026, 9.783, 7.466], [0.392, 9.878, 3.14], [11.401, 7.761, 8.727], [9.187, 5.179, 1.654], [6.054, 0.796, 3.911], [5.038, 8.643, 1.473], [6.625, 10.123, 8.065], [8.135, 0.983, 2.27], [4.175, 10.451, 4.481], [2.116, 0.4, 10.312], [8.975, 9.556, 7.011], [4.111, 3.832, 5.489], [5.976, 7.746, 8.596], [4.529, 1.568, 6.494], [0.938, 10.428, 0.535], [3.281, 7.351, 11.506], [5.812, 9.658, 10.525]], "Si": [[3.543, 8.616, 0.801], [0.988, 8.868, 8.412], [1.154, 4.336, 0.148], [1.524, 10.101, 2.034], [6.666, 9.009, 9.298], [1.981, 10.553, 10.913], [3.111, 6.104, 10.508], [7.878, 10.725, 7.206], [8.384, 2.998, 5.308]], "Sr": [[4.831, 9.139, 6.326], [5.321, 3.515, 10.522], [4.649, 5.83, 4.305]], "Ta": [[10.387, 8.361, 6.947], [5.581, 5.851, 8.09], [9.851, 0.352, 9.587], [8.49, 5.227, 7.663], [7.923, 0.073, 3.967], [7.439, 4.437, 2.513], [4.211, 0.033, 3.165], [9.161, 9.002, 11.528], [10.733, 6.014, 1.181], [6.92, 8.114, 2.922], [2.256, 6.431, 6.683], [7.765, 1.445, 0.443], [10.369, 8.969, 3.357], [1.555, 2.05, 9.459], [3.508, 3.024, 7.342], [5.169, 2.387, 4.904], [0.142, 5.523, 8.912], [6.241, 10.139, 0.691]]}}, "structure_relaxed_by_dft": {"cubic_cell_side_angstrom": 11.564, "positions_angstrom": {"O": [[2.362, 6.804, 4.94], [7.106, 10.851, 5.637], [6.721, 6.07, 2.213], [2.739, 4.804, 11.435], [9.809, 5.153, 8.969], [3.7, 1.87, 3.555], [7.476, 8.383, 0.853], [2.31, 4.723, 7.001], [7.886, 10.798, 0.219], [9.855, 9.43, 1.677], [2.482, 11.339, 2.424], [5.166, 11.381, 1.441], [1.542, 9.558, 9.802], [8.751, 0.073, 7.808], [8.237, 8.835, 9.773], [0.678, 4.707, 1.68], [2.413, 8.696, 2.035], [4.087, 6.82, 7.1], [6.823, 5.734, 6.672], [8.713, 1.431, 4.845], [6.736, 2.911, 5.665], [5.856, 3.758, 3.183], [2.007, 6.28, 9.282], [8.999, 3.618, 6.571], [0.163, 5.394, 11.02], [9.203, 1.188, 10.442], [3.315, 2.826, 9.238], [6.918, 9.954, 2.79], [6.352, 1.288, 10.945], [9.138, 6.69, 7.04], [10.081, 7.327, 0.032], [4.911, 4.097, 7.871], [10.311, 10.243, 10.567], [8.607, 7.825, 3.633], [9.321, 10.411, 4.103], [8.475, 3.889, 3.941], [11.5, 0.996, 8.968], [5.729, 7.697, 4.225], [3.406, 9.923, 11.511], [10.895, 8.283, 5.302], [1.659, 8.439, 7.395], [11.082, 7.234, 2.612], [1.106, 2.798, 11.232], [7.528, 3.197, 0.844], [0.204, 6.207, 7.105], [1.874, 1.968, 7.485], [7.099, 4.9, 9.046], [0.606, 3.78, 8.915], [4.594, 5.795, 9.885], [11.084, 9.948, 7.981], [0.416, 9.873, 3.261], [11.203, 7.732, 8.921], [9.255, 5.125, 1.71], [6.018, 0.891, 3.865], [5.013, 8.501, 1.454], [6.613, 10.094, 8.019], [8.157, 0.878, 2.166], [4.162, 10.435, 4.424], [2.21, 0.464, 10.332], [8.785, 9.239, 6.834], [4.019, 4.025, 5.291], [6.151, 7.665, 8.596], [4.385, 1.73, 6.316], [0.955, 10.412, 0.632], [3.139, 7.305, 11.5], [5.799, 9.58, 10.456]], "Si": [[3.503, 8.565, 0.841], [0.713, 8.964, 8.609], [1.213, 4.299, 0.197], [1.524, 10.089, 2.134], [6.727, 9.003, 9.253], [2.01, 10.576, 10.964], [3.119, 6.078, 10.452], [7.843, 10.542, 7.021], [8.287, 2.934, 5.263]], "Sr": [[5.048, 9.115, 6.095], [5.412, 3.42, 10.307], [4.208, 5.838, 3.709]], "Ta": [[10.282, 8.134, 7.028], [5.501, 5.906, 8.043], [10.062, 11.508, 9.206], [8.383, 5.057, 7.667], [7.828, 0.025, 3.849], [7.492, 4.34, 2.381], [4.217, 0.109, 3.129], [9.194, 8.982, 11.548], [10.784, 6.009, 1.282], [6.953, 7.949, 2.87], [2.145, 6.6, 6.695], [7.903, 1.294, 0.264], [10.345, 8.922, 3.495], [1.565, 2.071, 9.416], [3.364, 3.136, 7.167], [5.091, 2.575, 4.73], [0.094, 5.531, 8.943], [6.201, 10.008, 0.703]]}}, "run_times": ["melt and quench on the learned potential PET-MAD-S 1.6 (with VASP's single points, to correct its pressure), 6 runs (96 to 99 atoms): 4,209 to 9,632 s each on 4 vCPUs (AMD EPYC, Intel Xeon).", "r²SCAN+rVV10 relaxation in VASP, 6 runs (96 to 99 atoms): 446 to 1,590 s each on 16 vCPUs (AMD EPYC).", "r²SCAN response to a field in VASP, 4 runs (96 to 99 atoms): 1,288 to 2,613 s each on 16 vCPUs (AMD EPYC, Intel Xeon).", "r²SCAN response to a field in VASP (again, by damped steps, as the Born charges had missed their sum rule), 2 runs (96 to 99 atoms): 2,169 to 3,886 s each on 16 vCPUs (AMD EPYC, Intel Xeon).", "r²SCAN+rVV10 force constants in VASP, 4 runs (96 to 99 atoms): 541 to 961 s each on 16 vCPUs (AMD EPYC).", "r²SCAN+rVV10 elastic constants in VASP, 6 runs (96 to 99 atoms): 895 to 1,697 s each on 16 vCPUs (AMD EPYC, Intel Xeon).", "HSE06 levels in VASP, 4 runs (96 to 99 atoms): 265 to 303 s each on 16 vCPUs (AMD EPYC, Intel Xeon).", "r²SCAN optical spectrum in VASP, 4 runs (96 to 99 atoms): 664 to 1,062 s each on 16 vCPUs (AMD EPYC)."]}